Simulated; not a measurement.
{"formula": "YInSe3", "space_group": "P2_1/m", "property": "relaxed structure and formation energy", "method": {"name": "r²SCAN+rVV10", "program": "dft"}, "notes": ["The hull is built from a list of measured and predicted phases of these elements, in the same method. Most of those were relaxed by a learned potential and then loosely by DFT, which in a few left the potential's cell as it was.", "In our tests the cohesive energies of 22 transition metals missed by 0.4 eV per atom on average, and a compound carries its elements' errors in proportion.", "A label such as Se1 counts that element's sites, in the structure's order.", "The formation energy is relative to hcp Y (ferromagnetic in r²SCAN+rVV10, unlike the real metal; the moments lower that metal by about 40 meV per Y atom), fcc In and trigonal Se.", "The gap in r²SCAN+rVV10 is typically 20 to 30% too narrow, by our tests."], "values": {"formation_energy_eV_per_atom": -1.354, "energy_above_hull_meV_per_atom": 79, "cohesive_energy_eV_per_atom": 4.37, "band_gap_eV": 1.49, "gap_is_direct": false, "least_direct_gap_eV": 1.53, "density_g_per_cm3": 4.91, "volume_Å3_per_atom": 29.82, "magnetic_order": "none", "dimensions_of_bonding": 3, "is_polar": false, "nearest_neighbours_Å": {"In–Se": 2.59, "Y–Se": 2.82}, "neighbours": {"Y": "6 Se at 2.82 to 2.92 Å [YSe₆ trigonal prism]", "In": "5 Se at 2.59 to 2.96 Å [distorted InSe₅ trigonal bipyramid]", "Se1": "3 Y (2 at 2.82 and 1 at 2.83 Å) and 1 In at 2.96 Å", "Se2": "1 In at 2.59 Å and 3 Y (1 at 2.90 and 2 at 2.92 Å)", "Se3": "3 In (2 at 2.60 and 1 at 2.81 Å)"}, "shortest_distances_of_other_pairs_Å": {"In–In": 3.7}, "lowest_mixture_of_other_formulas": [{"formula": "In2Se3", "space_group": "I4_1/amd", "share_of_atoms": 0.5, "formation_energy_eV_per_atom": -0.674, "structure_is_by_analogy": true}, {"formula": "Y2Se3", "space_group": "Fddd", "share_of_atoms": 0.5, "formation_energy_eV_per_atom": -2.192, "structure_is_from": "the Materials Project"}], "energy_above_that_mixture_meV_per_atom": 79}, "structure": {"cell": {"a": 7.171, "b": 4.113, "c": 10.22, "beta": 98.51}, "sites": [["Y", "2e", 0.2153, 0.25, 0.4292], ["In", "2e", 0.3842, 0.25, 0.8606], ["Se", "2e", 0.0405, 0.25, 0.6604], ["Se", "2e", 0.5296, 0.25, 0.6437], ["Se", "2e", 0.7373, 0.25, 0.0209]], "relaxed_in": "r²SCAN+rVV10", "before_relaxation": {"source": "a calculated one from the Alexandria database", "space_group": "P2_1/m", "cell": {"a": 7.287, "b": 4.168, "c": 10.49, "beta": 98.36}, "sites": [["Y", "2e", 0.2105, 0.25, 0.4335], ["In", "2e", 0.4065, 0.25, 0.8596], ["Se", "2e", 0.0369, 0.25, 0.6571], ["Se", "2e", 0.5309, 0.25, 0.6394], ["Se", "2e", 0.7347, 0.25, 0.0338]]}}, "notes_on_the_results": {"notes": ["DFT reaches this structure both by itself and after a learned potential has taken the relaxation's first steps. No distortion of lower symmetry was looked for, except any that an order of spins or orbitals brings, so the crystal may be unstable against one.", "Through its 6 Se, Y shares edges with 6 Y and 1 In, and corners with 4 In. Through its 5 Se, In shares edges with 1 Y and 2 In, and corners with 4 Y and 2 In (In–Se–In 104°).", "Another structure of this formula, one from OQMD in space group R3m, lies 53 meV per atom below the crystal. That structure has a formation energy of −1.407 eV per atom and 28.6 Å³ per atom, and is listed with 5 atoms in its primitive cell. On its own mesh of k-points, that structure's gap is 1.1 eV in r²SCAN+rVV10.", "No moments survive from a start with parallel spins.", "The band gap is indirect, from a point near k = (0, 0.16, 0) to a point near k = (0, 0, 0.1). At their nearest, the two edges' k-points lie 0.25 Å⁻¹ apart. The least direct gap lies at a point near k = (0, 0, 0.1). Here k is in the reciprocal axes of the conventional cell."], "on_the_method": {"known_error": "On compounds with a large volume per atom in our tests, it missed measured formation enthalpies by 0.06 eV per atom and volumes by 1.7% on average. Its competing phases and elements may have used any of our builds. Put on one zero, their energies agreed within 0.13 meV per atom in nine of ten, but about one magnetic run in fifty ended in another state."}}, "run_times": {"relaxation_and_ground_state": ["The learned potential PET-MAD, first guess at the structure, which DFT may not use (10 atoms): 17 s on 4 vCPUs (AMD EPYC).", "r²SCAN+rVV10 single point, 2 runs (10 atoms, 36 k-points, spin-polarised): 28 to 31 s each on 4 vCPUs (Intel Xeon).", "r²SCAN+rVV10 single point (10 atoms, 144 k-points): 12 s on 16 vCPUs (Intel Xeon).", "r²SCAN+rVV10 relaxation (10 atoms, 36 k-points, 8 steps): 15 s on 16 vCPUs (Intel Xeon).", "r²SCAN+rVV10 relaxation (10 atoms, 24 k-points, 7 steps): 16 s on 4 vCPUs (Intel Xeon).", "r²SCAN+rVV10 single point with band energies (10 atoms, 36 k-points, bands at 93 k-points): 17 s on 16 vCPUs (Intel Xeon).", "r²SCAN+rVV10 single point with band energies, 2 runs (10 atoms, 36 k-points): 9 s (bands at 11 k-points) and 11 s (bands at 20 k-points) on 4 vCPUs (Intel Xeon).", "Together these used 19 vCPU-minutes."]}}